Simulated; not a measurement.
{"material": "amorphous SiO₂/largely crystalline HfO₂ with an oxide layer of 75% Gd and 25% Be", "family": "dipole layers between amorphous silica and largely crystalline hafnia", "design": {"dopant": "Be", "codopant": "Gd", "share": 75}, "added_cations_1e14_per_cm2": {"Be": 1.81, "Gd": 5.44}, "method": "Learned potentials made this structure. NEP89 quenched the two films, and PET-MAD relaxed them, and then, with every mass set to 25 u, melted the middle of the stack at 5000 K, held it at 3200 K for 4.5 ps, cooled it to 1400 K in 9 ps and then to 100 K, and relaxed it. r²SCAN in VASP at 420 eV (PAW, Γ point, dipole correction) then relaxed it for up to 12 steps, towards 0.12 eV/Å. Atoms tagged 0 stayed where the potentials put them, and those tagged 2 moved as one body. A threshold shift is the vacuum step of a blank, which is the same stack with a layer of HfO₂, less this stack's. The learned potential is poor for open 4f shells, so it melted Y in place of Gd, and only the DFT relaxation tells the two apart. There Gd is trivalent, with its 4f electrons held in the core, so their levels are left out of the gap. Our DFT code has no PAW file of Eu, Gd or Yb with 4f in the core, so VASP calculated these cells. The undoped ones are our DFT code's.", "check_against_measurements": "This method missed its check: for six elements, differences between mean shifts were 0.32 V off, where 0.25 was allowed and predicting no change gives 0.44. That supports a large change's direction, and not its size. The other quantities are unchecked. No measured shift was compared for Be. Measured with Gd alone, in other stacks: about −0.35 V from a cap of unknown dose, though +0.11 V without the gate's silicon overlayer (Caraveo-Frescas et al., Applied Physics Letters, 2012).", "limits": "There is no silicon channel, gate metal or fixed charge, and the layer was put at the interface by hand. The potentials have no explicit long-range electrostatics. PET-MAD's energies favour large dipoles more than r²SCAN's do, so it probably exaggerates differences between layers. The slab's free faces can set its gap. The melt's height is fixed by an assumed volume for each oxide, which the added thickness mostly repeats.", "note": "This is one small glass. Its step scatters from glass to glass by 0.6 to 1.2 V, depending on the layer, so only the mean of many is a prediction. A state's shares are of its weight inside VASP's PAW spheres, and another division would give other shares.", "zero_of_the_shifts": "The blank only adds HfO₂ to HfO₂, which should shift nothing, yet its vacuum step lies 0.26 ± 0.05 V from that of the stack with no layer, for an unknown cause. So the zero of these shifts is unsure by about that much, and those from the blank were mostly more negative than the measured ones.", "threshold_shift_of_all_cells_V": {"mean": -0.339, "standard_error": 0.062, "cells": 125, "mean_from_the_stack_with_no_layer": -0.072}, "r2SCAN": {"vacuum_step_hafnia_less_silica_eV": -0.54, "slab_gap_eV": 3.909, "highest_filled_state_shares": {"O": 0.94, "Si": 0.0, "Hf": 0.06, "Gd": 0.0, "Be": 0.0}, "lowest_empty_state_shares": {"O": 0.29, "Si": 0.04, "Hf": 0.05, "Gd": 0.62, "Be": 0.01}, "threshold_shift_V": -0.737, "largest_force_left_eV_per_angstrom": 0.564, "dopants": {"Be": {"effective_coordination_number": 3.21, "oxygen_bond_angstrom": 1.599, "share_of_its_oxygens_on_Si": 0.14, "share_of_its_oxygens_on_Hf": 0.71}, "Gd": {"effective_coordination_number": 5.42, "oxygen_bond_angstrom": 2.314, "share_of_its_oxygens_on_Si": 0.52, "share_of_its_oxygens_on_Hf": 0.6}}, "Si_O_Si_bridges": 40, "oxygens_on_one_Si": 16, "O_O_bonds": 0}, "structure_from_the_learned_potentials": {"cell_angstrom": [10.5, 10.5, 29.0], "elements": "O O O O O O Si O Si Si Si O O O O O Si Si Si O O O O O O Si Si Si O O O Si O O O O Si O O O O Si O O O O Si Si O O Si Si O O Si O O O O O Si Si Si Si O O O Si O O O Si O O Hf O O Hf Hf Hf O O O Hf O O O O Hf O O O Hf O O Hf O O O O Hf O Hf O O Hf O O O O O O Hf Hf Hf O Hf Hf O O O Hf Hf O Hf O O O Hf O Hf O O O O O O O O Hf Hf O O Hf O O Gd O O O Gd O Gd O O Gd Be O O Gd Be O Gd", "tags": "0100011001001011101011011001110111101000011011110111000011000001101010102222111211211221221221212221112212222111221111111222111212112121212222111111111111111111111", "positions_angstrom": [[2.609, 7.785, 8.362], [7.465, 4.568, 11.757], [5.663, 5.964, 8.579], [4.306, 8.141, 6.414], [8.296, 1.01, 6.25], [8.998, 8.68, 12.038], [6.253, 10.312, 13.633], [8.242, 5.737, 7.574], [5.286, 4.387, 8.513], [9.853, 5.392, 13.416], [10.488, 8.053, 6.528], [6.395, 3.799, 7.503], [3.322, 2.535, 11.127], [2.153, 3.563, 5.794], [5.385, 3.632, 9.922], [0.666, 1.987, 9.863], [2.08, 3.253, 11.869], [8.825, 5.439, 6.088], [1.28, 8.192, 9.217], [3.838, 4.085, 7.851], [5.203, 0.966, 10.45], [2.628, 4.381, 12.919], [0.274, 1.742, 6.084], [5.192, 5.237, 13.083], [8.534, 5.886, 14.232], [6.728, 1.001, 6.581], [0.624, 3.317, 6.328], [6.08, 9.183, 18.256], [7.848, 6.467, 9.891], [1.114, 9.799, 9.674], [6.477, 1.127, 8.208], [5.952, 0.086, 9.342], [1.392, 2.027, 12.723], [7.155, 9.75, 10.102], [6.861, 3.656, 14.362], [6.797, 8.0, 7.598], [0.348, 3.548, 9.51], [1.538, 8.068, 6.01], [9.853, 0.628, 8.278], [2.889, 5.972, 6.338], [6.051, 10.086, 6.157], [3.771, 5.07, 13.885], [9.444, 0.413, 10.898], [4.785, 4.361, 5.434], [5.655, 2.78, 12.335], [1.3, 4.139, 10.71], [4.898, 2.468, 10.934], [0.046, 0.522, 9.698], [9.567, 6.902, 5.79], [9.351, 4.16, 9.846], [8.213, 9.907, 11.372], [8.554, 5.274, 10.759], [9.976, 4.324, 5.758], [4.895, 9.647, 8.478], [7.15, 6.618, 8.391], [6.222, 2.207, 5.597], [3.908, 3.888, 15.061], [1.302, 7.415, 10.591], [7.487, 4.775, 5.325], [0.604, 3.731, 7.882], [3.409, 4.463, 6.317], [5.507, 8.925, 7.16], [6.265, 3.812, 5.883], [6.373, 4.148, 12.872], [3.317, 6.463, 14.47], [0.049, 7.833, 8.18], [9.853, 3.806, 13.79], [2.859, 7.511, 6.778], [9.643, 5.855, 11.829], [9.984, 9.557, 6.179], [3.731, 1.299, 15.995], [9.77, 0.587, 6.671], [8.755, 3.76, 21.661], [1.762, 9.011, 21.668], [7.005, 10.424, 22.147], [3.505, 1.365, 23.675], [7.044, 9.571, 19.552], [5.405, 3.544, 19.6], [10.268, 6.144, 17.859], [5.257, 2.512, 23.249], [0.339, 8.023, 18.699], [1.777, 5.345, 17.997], [3.51, 9.056, 23.626], [8.463, 4.366, 15.718], [6.424, 8.778, 13.983], [1.758, 6.289, 21.859], [7.008, 6.615, 23.671], [8.558, 4.585, 17.919], [7.006, 5.174, 22.145], [1.757, 3.761, 21.664], [7.4, 0.268, 12.509], [5.26, 3.758, 21.662], [3.506, 10.424, 22.15], [10.419, 2.266, 19.304], [8.756, 9.009, 21.665], [6.902, 6.028, 18.269], [0.008, 6.615, 23.673], [5.255, 1.037, 21.861], [7.007, 1.366, 23.671], [5.149, 4.95, 18.084], [1.888, 9.038, 19.633], [4.929, 10.228, 17.941], [8.756, 2.512, 23.246], [3.508, 3.807, 23.62], [5.563, 7.608, 18.294], [1.759, 7.76, 23.251], [1.757, 1.039, 21.86], [0.006, 1.367, 23.673], [3.509, 6.613, 23.671], [7.212, 5.983, 16.313], [9.173, 10.148, 15.228], [3.452, 4.895, 20.0], [0.007, 10.426, 22.149], [3.507, 5.174, 22.145], [8.986, 8.981, 19.439], [8.522, 7.118, 18.855], [1.803, 3.796, 19.446], [3.544, 6.438, 18.16], [7.009, 4.986, 20.046], [1.538, 10.492, 18.052], [0.052, 10.187, 20.111], [5.258, 7.761, 23.247], [1.757, 2.512, 23.249], [0.006, 9.057, 23.624], [3.363, 0.961, 18.15], [3.262, 10.419, 19.992], [3.118, 7.546, 19.624], [8.757, 1.036, 21.858], [7.972, 0.704, 16.563], [5.255, 9.009, 21.662], [5.368, 2.304, 15.354], [7.091, 2.432, 19.558], [5.258, 6.286, 21.856], [3.829, 2.389, 19.448], [7.004, 9.058, 23.621], [10.5, 4.902, 19.872], [7.007, 3.808, 23.623], [7.159, 9.24, 16.996], [0.004, 3.808, 23.62], [0.007, 5.176, 22.146], [8.758, 7.761, 23.25], [8.758, 6.288, 21.859], [9.364, 0.01, 17.986], [8.803, 3.42, 19.607], [8.924, 2.338, 15.855], [6.416, 2.271, 16.931], [0.489, 9.315, 16.398], [2.694, 7.667, 16.755], [1.844, 8.936, 14.472], [2.07, 2.691, 17.762], [1.632, 3.459, 15.88], [0.603, 6.294, 13.795], [0.498, 7.886, 12.434], [10.392, 4.794, 16.25], [6.7, 0.778, 14.905], [7.899, 7.844, 15.245], [0.096, 0.752, 18.842], [9.841, 7.488, 16.378], [4.75, 0.392, 13.432], [9.856, 1.594, 13.947], [2.646, 7.613, 15.198], [1.031, 1.378, 15.244], [2.716, 0.483, 14.132]]}, "structure_after_r2SCAN": {"cell_angstrom": [10.5, 10.5, 29.0], "elements": "O O O O O O Si O Si Si Si O O O O O Si Si Si O O O O O O Si Si Si O O O Si O O O O Si O O O O Si O O O O Si Si O O Si Si O O Si O O O O O Si Si Si Si O O O Si O O O Si O O Hf O O Hf Hf Hf O O O Hf O O O O Hf O O O Hf O O Hf O O O O Hf O Hf O O Hf O O O O O O Hf Hf Hf O Hf Hf O O O Hf Hf O Hf O O O Hf O Hf O O O O O O O O Hf Hf O O Hf O O Gd O O O Gd O Gd O O Gd Be O O Gd Be O Gd", "tags": "0100011001001011101011011001110111101000011011110111000011000001101010102222111211211221221221212221112212222111221111111222111212112121212222111111111111111111111", "positions_angstrom": [[2.609, 7.785, 8.362], [7.434, 4.585, 11.612], [5.663, 5.964, 8.579], [4.306, 8.141, 6.414], [8.296, 1.01, 6.25], [8.732, 8.782, 12.427], [5.919, 10.726, 13.349], [8.242, 5.737, 7.574], [5.286, 4.387, 8.513], [9.713, 5.436, 13.294], [10.488, 8.053, 6.528], [6.395, 3.799, 7.503], [3.202, 2.666, 10.911], [2.153, 3.563, 5.794], [5.419, 3.648, 9.906], [0.456, 2.039, 10.027], [2.256, 3.828, 11.627], [8.825, 5.439, 6.088], [1.287, 8.27, 9.198], [3.838, 4.085, 7.851], [5.202, 1.057, 10.443], [3.046, 5.18, 12.049], [0.274, 1.742, 6.084], [5.355, 5.837, 12.88], [8.438, 6.155, 13.969], [6.728, 1.001, 6.581], [0.624, 3.317, 6.328], [5.544, 9.668, 17.911], [7.855, 6.562, 9.866], [1.222, 9.916, 9.512], [6.477, 1.127, 8.208], [5.921, 0.111, 9.353], [1.688, 3.022, 12.925], [7.083, 9.724, 10.131], [6.664, 3.996, 14.196], [6.797, 8.0, 7.598], [0.264, 3.573, 9.472], [1.538, 8.068, 6.01], [9.853, 0.628, 8.278], [2.889, 5.972, 6.338], [6.051, 10.086, 6.157], [3.778, 5.733, 13.42], [9.481, 0.121, 10.872], [4.785, 4.361, 5.434], [5.359, 3.153, 12.339], [1.275, 4.363, 10.441], [4.79, 2.552, 10.909], [0.041, 0.514, 9.692], [9.567, 6.902, 5.79], [9.263, 4.178, 9.756], [8.102, 9.898, 11.428], [8.534, 5.318, 10.665], [9.976, 4.324, 5.758], [4.895, 9.647, 8.478], [7.15, 6.618, 8.391], [6.222, 2.207, 5.597], [3.693, 4.493, 14.532], [1.168, 7.623, 10.629], [7.487, 4.775, 5.325], [0.604, 3.731, 7.882], [3.409, 4.463, 6.317], [5.507, 8.925, 7.16], [6.265, 3.812, 5.883], [6.258, 4.509, 12.712], [3.181, 7.131, 13.876], [0.049, 7.833, 8.18], [9.555, 3.898, 13.717], [2.859, 7.511, 6.778], [9.633, 5.894, 11.708], [9.984, 9.557, 6.179], [3.153, 1.865, 15.456], [9.77, 0.587, 6.671], [8.299, 4.401, 21.231], [1.306, 9.652, 21.238], [6.55, 11.066, 21.716], [3.05, 2.006, 23.245], [6.583, 10.185, 19.117], [4.98, 4.117, 19.19], [9.905, 6.703, 17.487], [4.801, 3.153, 22.819], [-0.1, 8.649, 18.262], [1.343, 6.016, 17.741], [3.055, 9.697, 23.196], [8.117, 4.769, 15.561], [5.993, 9.187, 13.623], [1.303, 6.93, 21.428], [6.552, 7.257, 23.24], [8.111, 5.149, 17.613], [6.551, 5.816, 21.715], [1.302, 4.402, 21.234], [7.259, 0.544, 12.312], [4.804, 4.399, 21.232], [3.051, 11.065, 21.72], [10.03, 2.853, 18.919], [8.301, 9.65, 21.234], [6.502, 6.586, 17.861], [-0.447, 7.256, 23.243], [4.8, 1.678, 21.431], [6.552, 2.007, 23.241], [4.766, 5.483, 17.675], [1.442, 9.657, 19.227], [4.393, 10.708, 17.525], [8.3, 3.154, 22.816], [3.053, 4.448, 23.19], [5.111, 8.096, 18.068], [1.304, 8.401, 22.82], [1.302, 1.68, 21.43], [-0.449, 2.008, 23.243], [3.053, 7.255, 23.241], [6.853, 6.445, 15.916], [8.537, 10.475, 15.112], [3.04, 5.483, 19.587], [-0.448, 11.067, 21.719], [3.052, 5.816, 21.714], [8.532, 9.555, 19.064], [8.105, 7.715, 18.395], [1.373, 4.378, 18.979], [3.183, 6.966, 17.911], [6.545, 5.578, 19.64], [1.094, 11.113, 17.643], [-0.393, 10.779, 19.706], [4.802, 8.402, 22.816], [1.302, 3.153, 22.818], [-0.449, 9.698, 23.194], [2.909, 1.583, 17.746], [2.791, 11.071, 19.565], [2.668, 8.189, 19.268], [8.301, 1.677, 21.428], [7.266, 1.146, 16.474], [4.8, 9.65, 21.232], [4.875, 2.764, 14.867], [6.681, 3.02, 19.087], [4.802, 6.928, 21.426], [3.364, 3.008, 19.039], [6.549, 9.699, 23.191], [10.031, 5.475, 19.476], [6.552, 4.45, 23.192], [6.596, 9.664, 16.633], [-0.451, 4.449, 23.19], [-0.449, 5.817, 21.716], [8.302, 8.402, 22.819], [8.302, 6.929, 21.428], [8.846, 0.59, 17.69], [8.407, 3.985, 19.24], [8.357, 2.707, 15.847], [5.653, 2.602, 16.597], [0.019, 9.92, 16.008], [2.575, 8.056, 16.362], [1.527, 9.251, 14.152], [1.672, 3.309, 17.276], [1.171, 3.778, 15.179], [0.657, 6.002, 13.696], [0.485, 7.891, 12.583], [10.033, 5.152, 16.056], [6.385, 1.29, 14.54], [7.607, 8.234, 14.755], [-0.376, 1.337, 18.458], [9.598, 7.901, 15.882], [4.446, 0.867, 13.094], [8.885, 1.796, 13.865], [2.524, 8.1, 14.86], [0.388, 1.422, 14.709], [2.274, 0.899, 13.646]]}, "run_times": ["melt and quench of 2 cells with the learned potential PET-MAD, 64 runs (163 atoms): 2,070 to 7,181 s each on 4 vCPUs (AMD EPYC, Intel Xeon).", "r²SCAN relaxation in VASP, 127 runs (163 atoms): 736 to 7,932 s each on 16 vCPUs (AMD EPYC, Intel Xeon).", "HSE06 single point in VASP, 4 runs (163 atoms): 1,262 to 3,246 s each on 16 vCPUs (AMD EPYC)."]}